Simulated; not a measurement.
{"material": "amorphous Si₅₉P₂₅Al₁₆ oxide", "nominal_atomic_percent": {"Al": 5.25, "O": 67.16, "P": 8.21, "Si": 19.38}, "how_its_cells_were_made": "The learned potential PET-MAD-S 1.6 cooled 6 melts of about 102 atoms (starting temperature 4200 to 4500 K) at 92 to 99 K/ps, with its pressure corrected to DFT's, to 45% of their starting temperature, and then to 300 K in a few ps. VASP, in r²SCAN+rVV10 without spin, then relaxed each glass's atoms and volume at 0 K. Springs kept the hot anions from pairing. So fast a quench leaves more disorder than a real glass has, and the composition may really crystallise or unmix.", "cell": "Number 4 of 5. One cell's values scatter about the glass's.", "atoms_in_the_cell": {"Al": 4, "O": 66, "P": 8, "Si": 20}, "structure": {"method": "A learned potential's quench, last relaxed in r²SCAN+rVV10 by our DFT code.", "cubic_cell_side_angstrom": 11.176, "positions_angstrom": {"Al": [[8.88, 3.43, 7.14], [10.9, 3.53, 1.09], [1.71, 9.37, 8.24], [3.75, 3.0, 10.57]], "O": [[1.89, 3.36, 4.3], [2.7, 2.07, 0.45], [7.93, 11.12, 8.26], [9.63, 5.01, 6.75], [9.51, 7.79, 2.09], [7.8, 10.31, 10.8], [2.93, 8.19, 8.59], [9.6, 9.76, 6.74], [5.8, 8.9, 10.08], [2.9, 3.72, 9.3], [4.54, 4.12, 0.48], [7.56, 6.69, 8.72], [4.13, 3.9, 5.61], [6.78, 3.79, 1.87], [7.5, 3.86, 5.92], [5.18, 7.08, 7.72], [7.14, 8.85, 7.15], [10.05, 3.18, 8.56], [7.82, 5.9, 1.07], [0.1, 1.9, 1.33], [3.2, 1.45, 5.67], [4.46, 10.86, 3.14], [5.71, 10.45, 0.92], [7.28, 4.07, 10.61], [2.08, 10.41, 4.82], [6.84, 0.68, 3.01], [4.46, 3.76, 3.09], [9.13, 3.77, 1.13], [0.68, 5.0, 8.51], [1.27, 11.17, 0.03], [0.15, 0.84, 4.72], [9.65, 2.09, 6.18], [7.73, 1.65, 10.27], [0.15, 3.9, 10.62], [10.03, 7.43, 5.63], [4.49, 10.33, 5.6], [6.18, 5.21, 4.31], [6.41, 9.6, 4.08], [3.37, 7.73, 5.99], [1.81, 7.64, 3.92], [7.12, 8.42, 1.05], [0.18, 5.35, 4.75], [8.64, 5.57, 4.44], [9.66, 5.39, 9.62], [5.43, 2.52, 9.76], [7.13, 6.42, 6.19], [0.07, 9.77, 3.23], [9.05, 7.61, 10.67], [2.55, 10.74, 7.48], [8.7, 9.96, 3.07], [4.23, 8.48, 3.84], [5.13, 1.76, 1.51], [9.99, 0.25, 9.99], [0.83, 8.68, 6.89], [1.9, 3.4, 6.91], [0.51, 9.49, 9.51], [2.97, 5.72, 7.55], [7.66, 11.01, 5.62], [3.77, 6.1, 4.14], [9.97, 7.63, 8.21], [7.43, 3.16, 8.3], [10.44, 3.06, 4.02], [0.52, 4.5, 2.27], [10.33, 9.82, 0.79], [8.98, 1.11, 3.95], [1.83, 0.53, 2.57]], "P": [[7.38, 5.21, 5.27], [7.8, 4.37, 0.89], [10.72, 4.31, 9.3], [6.53, 9.47, 0.02], [10.06, 1.75, 4.76], [4.94, 9.82, 4.21], [6.9, 2.81, 9.65], [3.12, 7.48, 4.49]], "Si": [[1.52, 1.19, 1.08], [2.99, 11.05, 6.0], [6.72, 7.33, 7.51], [0.54, 4.1, 3.8], [8.41, 0.22, 9.76], [9.99, 9.37, 2.3], [2.76, 2.99, 5.62], [4.61, 4.74, 4.33], [10.47, 8.39, 6.86], [5.16, 3.37, 1.71], [11.13, 10.43, 10.66], [8.06, 10.17, 6.93], [5.56, 0.36, 2.12], [10.0, 5.84, 5.45], [8.43, 7.44, 0.95], [7.82, 10.98, 3.98], [3.58, 7.2, 7.56], [1.03, 10.96, 3.75], [9.07, 6.86, 9.24], [2.19, 4.44, 8.11]]}}, "density": {"method": "The volume that VASP's r²SCAN+rVV10 gave after the learned potential's quench.", "known_error": "It was 4% from the measured density (root mean square) in 45 oxide glasses and dense films.", "g_per_cm3": 2.35}, "thermal_conductivity": {"method": "Calculated by the harmonic theory of Allen and Feldman, in r²SCAN+rVV10 without spin, by our plane-wave PAW DFT code. That relaxed the cell's atoms again at its volume, to 0.003 eV/Å, and found its force constants by perturbation theory, at 500 eV and Γ. They were interpolated to 4×4×4 wavevectors, with the long-ranged forces of the Born charges. A mode's diffusivity sums its couplings to the others by the heat flux, and we gave that sum's delta function a Gaussian's standard deviation of 1.5 meV, which is four spacings of the lower half of the modes. The modes have Bose–Einstein statistics, and the structure is frozen at every temperature. Anharmonicity, the long free paths of sound waves, any electrons' heat and a film's interfaces are left out.", "known_error": "It usually reads low, and it failed its check on films. For about 55 bulk oxide glasses at room temperature, it gave a median 0.8 of the measured value, and 0.65 to 1.1 for eight in ten. About a quarter of those were measured as diffusivities, which we multiplied by our own heat capacities. For 19 oxide and nitride films the median was 0.8 too, but that range was 0.5 to 1.6, and it predicted the changes between one laboratory's films no better than assuming none. In–Zn and In–Ga–Zn oxides read 0.45 to 0.75, and no oxide of Hf or Zr could be checked. Other temperatures are nearly unchecked, and the cold values can be much lower still, as Si₃N₄'s was at 100 K.", "at_300_k_w_per_m_k": 0.941, "along_x_y_and_z_at_300_k_w_per_m_k": [0.931, 0.99, 0.901], "by_temperature_w_per_m_k": {"100 K": 0.474, "150 K": 0.656, "200 K": 0.782, "250 K": 0.873, "300 K": 0.941, "400 K": 1.03, "500 K": 1.09, "600 K": 1.13}}, "dielectric_response": {"method": "Perturbation theory in r²SCAN+rVV10 by our DFT code, on a shifted 2×2×2 mesh, with the ions' part from the harmonic modes at Γ. One soft mode can dominate that part in a cell.", "known_error": "These weren't themselves checked against measurements. In 356 oxide cells both constants were a median 2% above those of a method in VASP, whose static constant erred by about 25% against measured oxides. That one was 1.6 to 1.8 times too high for five of nine films with much La or Zr, and only 0.4 to 0.6 of the four highest measured constants, those of Nb₂O₅, SrTa₂O₆, LaLuO₃ and a bismuth borate.", "electronic_dielectric_constant": 2.22, "static_dielectric_constant": 4.32, "mean_born_charges_e": {"Al": 2.82, "O": -1.6, "P": 3.54, "Si": 3.29}}, "notes_on_the_results": {"remarks": ["One melt gave no relaxation. The relaxation stalled."]}, "run_times": ["r²SCAN+rVV10 relaxation, perturbation theory with a field and Allen–Feldman sums in our DFT code (98 atoms): 363 s on 16 vCPUs (AMD EPYC)."]}